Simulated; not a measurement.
{"formula": "SrLa2YRu", "space_group": "P4/mmm", "property": "orbital make-up of the electronic states", "method": {"name": "r²SCAN, with Löwdin's projections of the states", "program": "our DFT code", "known_error": "In our tests on 61 crystals, our DFT code and VASP agreed within 0.05 eV on a centre and 1 point on a share nine times in ten, but another choice of orbitals often changes a share by 10 to 60% of itself, and typically moves a centre by 0.1 eV, or by 0.3 for an early metal's d and 0.7 for a metal's p."}, "notes": ["Our DFT code projects the states on free atoms' orbitals, made orthogonal by Löwdin's method, and our own script averages over energy, so counts and shares are approximate.", "A shell's centre is the mean energy of the middle 80% of its filled states, over all its element's atoms, and its marks are the means around their 10% and 90% points. Its count includes its share of the bonds, so a formally empty shell has one too.", "Energies are from the Fermi level, and states are counted down to −12 eV, or −17 for La 5d and Y 4d. A shell may have gaps between its marks, so its centre is a mean and needn't be a level. Weight in a distant band can pull a mark far out, and the centre too.", "Densities of states are of both spins, and are converged to about 5%, except beside narrow peaks and in dips. Those at the Fermi level are averaged over about 0.1 eV, so beside a steep edge they take in its tail.", "The rest of the states lies in shells that aren't named, such as most elements' outer s, or in no orbital, as between the atoms. Most metals' empty p shells aren't projected on, so their neighbours' counts and shares take in part of that weight.", "The empty d shell of Sr is projected on for the shares, and not for the counts.", "The d shells of Sr, La and Y are wide enough to take in part of the neighbours' states, so their weight in the filled states and at the Fermi level can be too high.", "The f shell of La is empty in the free atom, so its count is mixed in from other states, and its weight in the filled states and at the Fermi level depends much on the projection."], "values": {"filled_shells": {"La 5d": {"electrons_per_atom": 2.3, "centre_eV": -1.56, "lower_mark_eV": -2.8, "upper_mark_eV": -0.3}, "La 4f": {"electrons_per_atom": 0.2, "centre_eV": -1.5, "lower_mark_eV": -2.5, "upper_mark_eV": -0.2}, "Y 4d": {"electrons_per_atom": 1.8, "centre_eV": -1.4, "lower_mark_eV": -2.7, "upper_mark_eV": -0.3}, "Ru 4d": {"electrons_per_atom": 7.5, "centre_eV": -2.3, "lower_mark_eV": -2.8, "upper_mark_eV": -1.3}}, "states_at_the_fermi_level_per_eV_per_atom": 0.89, "mean_states_per_eV_per_atom_in_ranges_from_the_fermi_level": {"−1.5 to 0 eV": 0.87, "−0.3 to 0 eV": 0.79, "0 to 0.3 eV": 1.13, "0 to 1.5 eV": 1.49}, "shares_at_the_fermi_level_percent": {"La 5d": 45, "Y 4d": 14, "Sr 4d": 14, "Ru 4d": 5, "La 4f": 4, "the rest": 17}, "states_at_the_fermi_level_per_eV_per_atom_of_its_element": {"Sr 4d": 0.6, "La 5d": 1.0, "La 4f": 0.099, "Y 4d": 0.64, "Ru 4d": 0.24}}, "structure": {"cell": {"a": 5.62, "c": 5.69}, "sites": [["Sr", "1a", 0, 0, 0], ["La", "2e", 0, 0.5, 0.5], ["Y", "1c", 0.5, 0.5, 0], ["Ru", "1d", 0.5, 0.5, 0.5]], "relaxed_in": "r²SCAN", "starting_structure": "a calculated one from the Alexandria database"}, "ground_state": {"method": "r²SCAN", "program": "our DFT code", "energy_above_hull_meV_per_atom": 79, "magnetic_order": "none"}, "notes_on_the_results": {"notes": ["Within 1.5 eV of the Fermi level the density of states, per eV and atom and averaged over about 0.1 eV, is highest (1.93) at +0.40 eV. Within 1.5 eV of the Fermi level it is lowest (0.61) at −0.35 eV."]}, "run_times": {"this_property": ["Our DFT code, r²SCAN single point with density of states, 2 runs (5 atoms, 294 k-points, 12×12×12 k-mesh for the density of states): 41 to 46 s each on 4 vCPUs (AMD EPYC).", "Of these, the runs added for the analysis of the shells (methods run: r²SCAN) used 2.7 vCPU-minutes.", "Of these, the runs added for the analysis of the Fermi level (methods run: r²SCAN) used 3.1 vCPU-minutes.", "A calculation may also rest on runs that weren't added for it."]}}